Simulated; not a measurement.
{"formula": "LaPd", "space_group": "Cmcm", "property": "Bader charges", "method": {"name": "r²SCAN, with Bader's analysis of the density", "program": "our DFT code", "known_error": "In our tests on over 100 crystals, our DFT code's and VASP's mean charges of an element differed by 0.01 e in the median, and by about 0.3 e at most, in perchlorates, where our DFT code's match a calculation with all the electrons."}, "notes": ["A Bader charge is not an oxidation state: in a salt it's usually smaller, and in an alloy it also counts how the atoms share the space.", "Our own script averages the atoms' charges, and gives any maximum of the density on a bond between two like atoms of a non-metal or metalloid to those atoms.", "Electrons between the atoms, as in an electride, count as an atom's unless the density has a maximum there."], "structure": {"cell": {"a": 3.97, "b": 11.091, "c": 4.653}, "sites": [["La", "4c", 0, 0.1345, 0.25], ["Pd", "4c", 0, 0.4121, 0.25]], "relaxed_in": "r²SCAN", "starting_structure": "a calculated one from the Materials Project"}, "values": {"mean_charges_e": {"La": 1.38, "Pd": -1.38}, "mean_basin_volumes_Å3": {"La": 23.5, "Pd": 27.8}}, "ground_state": {"method": "r²SCAN", "program": "our DFT code", "energy_above_hull_meV_per_atom": 0, "magnetic_order": "none"}, "run_times": {"this_property": ["Our DFT code, r²SCAN single point with Bader charges (4 atoms, 2,112 k-points): 50 s on 4 vCPUs (AMD EPYC)."]}}